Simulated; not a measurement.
{"formula": "K2Bi2SnS6", "space_group": "C2/m", "property": "relaxed structure and formation energy", "method": {"name": "r²SCAN+rVV10", "program": "dft"}, "notes": ["A learned potential took the relaxation's first steps, and DFT finished it. No distortion of lower symmetry was looked for, except any that an order of spins or orbitals brings, so the crystal may be unstable against one.", "The values with spin–orbit coupling rest on a further run, with no atom moved. All the others leave it out. In our tests on four compounds of Pb, formation energies lay 0.12 eV per atom below measured enthalpies on average without the coupling, and 0.03 below with it.", "The hull is built from a list of measured and predicted phases of these elements, in the same method. Most of those were relaxed by a learned potential and then loosely by DFT, which in a few left the potential's cell as it was.", "Without spin–orbit coupling, which lowers free atoms of Tl, Pb, Bi and Po, the cohesive energy is too high.", "A label such as S1 counts that element's sites, in the structure's order.", "Our list of phases has no other structure of this formula, so none was compared.", "With spin–orbit coupling a gap in r²SCAN+rVV10 is usually too narrow, so it needn't be nearer the real one than the gap without."], "caution": "Some of these results are doubtful; see the notes after them.", "values": {"formation_energy_eV_per_atom": -0.82, "energy_above_hull_meV_per_atom": 14, "cohesive_energy_eV_per_atom": 3.44, "band_gap_eV": 1.5, "gap_is_direct": false, "least_direct_gap_eV": 1.86, "density_g_per_cm3": 4.39, "volume_Å3_per_atom": 27.73, "magnetic_order": "none", "formation_energy_with_spin_orbit_eV_per_atom": -0.755, "band_gap_with_spin_orbit_eV": 1.36, "least_direct_gap_with_spin_orbit_eV": 1.47, "dimensions_of_bonding": 3, "is_polar": false, "nearest_neighbours_Å": {"Sn–S": 2.55, "Bi–S": 2.8, "K–S": 3.16}, "neighbours": {"K": "6 S (2 at 3.16, 2 at 3.18 and 2 at 3.22 Å) [KS₆ octahedron, angles 70 to 105°]", "Bi": "6 S (2 at 2.80, 2 at 2.83 and 2 at 2.85 Å) [BiS₆ octahedron, angles 80 to 95°]", "Sn": "6 S (2 at 2.55 and 4 at 2.61 Å) [SnS₆ octahedron]", "S1": "1 Sn at 2.55 Å, 2 Bi at 2.85 Å and 2 K at 3.16 Å", "S2": "1 Sn at 2.61 Å, 2 Bi at 2.80 and 2.83 Å and 2 K at 3.18 and 3.22 Å"}, "shortest_distances_of_other_pairs_Å": {"K–K": 3.89, "Bi–Sn": 3.92, "Bi–Bi": 3.96}, "lowest_mixture_of_other_formulas": [{"formula": "KBiS2", "space_group": "R-3m", "share_of_atoms": 0.727, "formation_energy_eV_per_atom": -0.952, "structure_is_from": "the Materials Project"}, {"formula": "SnS2", "space_group": "P-3m1", "share_of_atoms": 0.273, "formation_energy_eV_per_atom": -0.521, "structure_is_from": "the Materials Project"}], "energy_above_that_mixture_meV_per_atom": 14}, "structure": {"cell": {"a": 6.916, "b": 11.818, "c": 7.842, "beta": 107.89}, "sites": [["K", "4g", 0, 0.1747, 0], ["Bi", "4h", 0, 0.3318, 0.5], ["Sn", "2c", 0, 0, 0.5], ["S", "4i", 0.2287, 0, 0.299], ["S", "8j", 0.2257, 0.1547, 0.7033]], "relaxed_in": "r²SCAN+rVV10", "before_relaxation": {"source": "a calculated one from the Alexandria database", "space_group": "C2/m", "cell": {"a": 7.001, "b": 11.957, "c": 7.994, "beta": 107.51}, "sites": [["K", "4g", 0, 0.1726, 0], ["Bi", "4h", 0, 0.3314, 0.5], ["Sn", "2c", 0, 0, 0.5], ["S", "4i", 0.2293, 0, 0.3025], ["S", "8j", 0.2236, 0.1559, 0.6997]]}}, "notes_on_the_results": {"notes": ["Through its 6 S, Bi shares edges with 3 Bi and 3 Sn. Through its 6 S, Sn shares edges with 6 Bi. That count leaves out K.", "The formation energy is relative to bcc K, rhombohedral Bi, grey Sn and orthorhombic S₈.", "The relaxed crystal is itself among the listed phases, one from Alexandria.", "No moments survive from a start with parallel spins.", "The band gap is indirect, from the zone-boundary point k = (0.5, 0.5, 0) to a point near k = (0.65, 0, −0.56). The least direct gap lies at the zone-boundary point k = (0.5, 0.5, 0). Here k is in the reciprocal axes of the conventional cell.", "Spin–orbit coupling narrows the gap in r²SCAN+rVV10 little, if at all. In our tests on such compounds of Pb, Bi or Po, that gap was typically 20 to 30% narrower than HSE06's, which may itself be too wide."], "on_the_method": {"known_error": "On compounds with a large volume per atom in our tests, it missed measured formation enthalpies by 0.06 eV per atom and volumes by 1.7% on average. Its competing phases and elements may have used any of our builds. Put on one zero, their energies agreed within 0.13 meV per atom in nine of ten, but about one magnetic run in fifty ended in another state."}}, "run_times": {"relaxation_and_ground_state": ["The learned potential PET-MAD, first guess at the structure, which DFT may not use (11 atoms): 10 s on 4 vCPUs (Intel Xeon).", "r²SCAN+rVV10 single point, 2 runs (11 atoms): 6 s (3×3×3 k-mesh) and 15 s (30 k-points, spin-polarised) on 4 vCPUs.", "r²SCAN+rVV10 single point (11 atoms, 160 k-points): 6 s on 16 vCPUs (AMD EPYC).", "r²SCAN+rVV10 relaxation (11 atoms, 30 k-points, 6 steps): 9 s on 16 vCPUs (AMD EPYC).", "r²SCAN+rVV10 single point with band energies, 2 runs (11 atoms, 32 k-points): 5 s (bands at 37 k-points) and 9 s (bands at 77 k-points) on 16 vCPUs (AMD EPYC).", "r²SCAN+rVV10 single point with band energies (11 atoms, 32 k-points, bands at 17 k-points): 12 s on 4 vCPUs (Intel Xeon).", "r²SCAN+rVV10+SOC single point with band energies, 2 runs (11 atoms, 3×3×3 k-mesh): 9 s (with a search for the band edges over many further k-points) and 10 s (bands at 11 k-points) on 16 vCPUs.", "Together these used 16 vCPU-minutes."]}}